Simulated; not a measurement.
{"step": "CH3CH(C)NCHC* + O* → CH3C(C)NCHC* + OH*", "face": "Ni(111)", "about": "Part of a network of reactions for the thermal atomic layer deposition of Ni on itself. The slab was cut from the crystal at rev-vdW-DF2's lattice (a = 3.497 Å), and is 6.1 Å thick, with its lowest 50% of atoms held. It's a magnet in rev-vdW-DF2, with up to 0.7 μB on an atom, and the learned potentials that proposed its structures take no spin. In rev-vdW-DF2's tests of this slab with Cl, CO and an adatom, a finer k-mesh than the energies' moved an energy of adsorption by up to 0.01 eV (0.8%), a wider cell (where the site was the same) by 0.007 eV (0.4%), and more held layers by 0.01 eV (0.6%), where the percentages are of those energies' mean size. r²SCAN+rVV10 makes the clean slab a stronger magnet than rev-vdW-DF2 does (0.81 μB an atom against 0.65), and can stand apart on it: counted from CH₄ and H₂, it puts a C atom 0.48 eV higher, against at most 0.13 on the pure metals without spin.", "method": "Plane-wave PAW DFT in our DFT code. rev-vdW-DF2 made the structures and vibrations, from starts that learned potentials proposed, and r²SCAN+rVV10, optB88-vdW and RPBE are single points on those structures. optB88-vdW is close kin to rev-vdW-DF2, so their agreement shows little, and RPBE has no dispersion, so it binds large fragments too weakly. A star marks what is adsorbed. Each fragment is alone in its cell on a clean face, where a film that grows is crowded and rough. Energies are electronic, with no zero-point energy unless they say so. The slab is Ni64, with its lowest 32 atoms held, in a cell of 0.85 nm² by 22.5 Å, with a dipole correction. Its k-mesh is 2×2 shifted for structures and 3×3 shifted for energies, which are extrapolated from a Gaussian smearing of 0.2 eV. Each energy had a search for lower electronic states. rev-vdW-DF2's also tested for a magnet, and the other methods have spin only where it found one. Wavenumbers are with the slab held still, so by the reduced mass the stretch of a bond to one of its atoms is too low, by up to about half where that atom is much the lighter. Reactants and products are each at their lowest found, and apart, from runs that aren't among those timed here. Atoms count as bonded within 1.22 times the sum of their covalent radii plus 0.1 Å, and hollows of different stacking aren't told apart.", "search": "The learned potential PET-MAD began 18 scans and 40 guesses with the bonds half made, and refined the lowest, which it also tried at 24 other places. Another learned potential climbed from 32 copies of the lowest tops. DFT tried 2 of the lowest paths, and a lower one may exist. Moves between sites and conformers are taken to be faster than the step. One calculator jumped between all these structures, which is the likely cause of any warning on its trajectory's energy.", "known_errors": ["Against 15 barriers of small molecules on Ru, Rh, Ir and NiAl, derived from measurements (three are those of functionals that match molecular beams, one of them RPBE), the mean absolute error was 0.41 eV (46% of the mean size) in rev-vdW-DF2, 0.50 (55%) in r²SCAN+rVV10, 0.35 (39%) in optB88-vdW and 0.16 (18%) in RPBE. On average rev-vdW-DF2 put the 7 from the gas 0.56 eV (77%) too low, the 5 splittings on the surface 0.29 eV (31%) too low and the 3 recombinations 0.28 eV (22%) too high. In rev-vdW-DF2, 29 differences between them of over 0.2 eV (0.87 on average) were 58% off, and 86% had the right sign. So rev-vdW-DF2 missed our pass mark (0.2 eV and 25%, with differences under 50% off and 85% right in sign). RPBE met it. Trends between faces are barely tested. No measured case had a halogen, a precursor or a large ligand, or was on Mo or a silicide.", "A random 162 steps were searched again on PET-MAD alone, about three times as hard and from another seed. In rev-vdW-DF2 its top was over 0.1 eV lower (about 14% of a typical barrier) in 24, and that much higher in 11. Only 10 of the lower ones were converged saddles that lead to the products, and those were at most 0.5 eV lower.", "As a test of the program alone, VASP made r²SCAN+rVV10 single points on the same structures for 1099 steps of smaller fragments without spin. Its barriers differed from our DFT code's by a mean 0.004 eV (0.6% of their mean size), and by at most 0.03."], "outcome": "The top is a saddle that was converged on DFT's forces, with a negative curvature along its mode. DFT relaxations from its two sides gave the structures before and after it. Those could stop at 0.05 eV/Å, so either may be a shelf and no true minimum.", "top_above_the_reactants_eV": {"rev-vdW-DF2": 0.89, "r²SCAN+rVV10": 0.78, "optB88-vdW": 0.94, "RPBE": 1.0, "range": "0.22 eV, 24% of their mean size (0.16 eV without RPBE)"}, "reaction_energy_eV": {"rev-vdW-DF2": -0.26, "r²SCAN+rVV10": -0.5, "optB88-vdW": -0.26, "RPBE": -0.26, "range": "0.24 eV, 75% of their mean size (0.24 eV without RPBE)", "signs": "agree"}, "rates": {"about": "By transition-state theory, at kT/h over the highest in free energy of the top and the two sides, with no tunnelling, diffusion or count of equivalent paths. Where two fragments meet, a constant is per site, and is to be multiplied by both coverages. The adsorbate's atoms vibrate harmonically on a rigid slab, with imaginary modes and those under 50 cm⁻¹ raised to that, which understates the entropy of what is loosely bound.", "°C": [200, 300, 400], "forward": {"rev-vdW-DF2_zero_point_change_to_the_top_eV": -0.17, "rev-vdW-DF2_prefactor_over_the_top_at_300_°C_per_s": "7.1e+12", "log10_rate_constant_per_s": {"rev-vdW-DF2": [5.1, 6.5, 7.5], "r²SCAN+rVV10": [6.2, 7.4, 8.3], "optB88-vdW": [4.6, 6.1, 7.2], "RPBE": [3.9, 5.5, 6.7], "range": [2.3, 1.9, 1.6], "range_without_RPBE": [1.6, 1.3, 1.1]}}, "backward": {"rev-vdW-DF2_zero_point_change_to_the_top_eV": -0.11, "rev-vdW-DF2_prefactor_over_the_top_at_300_°C_per_s": "7.7e+11", "log10_rate_constant_per_s": {"rev-vdW-DF2": [0.9, 2.8, 4.1], "r²SCAN+rVV10": [-0.7, 1.5, 3.0], "optB88-vdW": [0.4, 2.3, 3.8], "RPBE": [-0.4, 1.7, 3.2], "range": [1.6, 1.3, 1.1], "range_without_RPBE": [1.6, 1.3, 1.1]}}}, "in_rev-vdW-DF2": {"apart": {"CH3CH(C)NCHC*": "C to 3 Ni (×2)", "O*": "O to 3 Ni", "CH3C(C)NCHC*": "C to 3 Ni (×2)", "OH*": "O to 3 Ni"}, "along_the_path": {"before": {"eV_against_the_top_on_the_structures_mesh": -0.63, "parting_C5–H6_Å": 1.11, "forming_H6–O12_Å": 2.74, "bonded": "C to 3 Ni (×2); O to 3 Ni"}, "top": {"eV_against_the_top_on_the_structures_mesh": 0.0, "parting_C5–H6_Å": 1.36, "forming_H6–O12_Å": 1.31, "bonded": "C to 3 Ni (×2); O to 3 Ni"}, "after": {"eV_against_the_top_on_the_structures_mesh": -0.86, "parting_C5–H6_Å": 3.04, "forming_H6–O12_Å": 0.97, "bonded": "C to 3 Ni (×2); O to 3 Ni"}}, "at_the_top": {"bonds_to_the_slab_Å": {"C1–Ni(s)": [1.85, 1.86, 1.87], "C7–Ni(s)": [1.83, 1.84, 1.93], "O12–Ni(s)": [1.88, 1.89, 1.96]}, "own_bonds_Å": {"C1–C2": 1.43, "C2–N4": 1.31, "N4–C5": 1.4, "C5–H6": 1.36, "C5–C7": 1.45, "C5–C8": 1.52}, "bader_charge_e": -1.42, "bader_charges_e": {"C1": -0.44, "C2": 0.59, "N4": -1.03, "C5": 0.28, "C7": -0.41, "C8": 0.04, "O12": -0.94}, "work_function_eV": {"clean": 5.33, "with_it": 5.18}, "d_band_centre_of_the_bonded_atoms_when_clean_eV": -1.46, "moment_of_the_cell_μB": {"clean": 41.45, "with_it": 38.89}, "largest_move_of_a_slab_atom_Å": 0.12, "wavenumbers_cm-1": "1438i 124 126 150 177 257 288 319 350 373 418 455 459 502 551 585 623 719 840 873 966 1007 1089 1144 1174 1193 1245 1319 1349 1417 1426 1437 2946 3007 3010 3035", "structure_Å": "C1 0.00 0.00 1.23; C2 0.10 -0.17 2.65; H3 -0.68 0.30 3.28; N4 1.02 -0.85 3.28; C5 2.05 -1.55 2.64; H6 1.47 -2.70 2.22; C7 2.41 -1.27 1.26; C8 3.16 -1.99 3.59; H9 2.73 -2.43 4.49; H10 3.82 -2.73 3.10; H11 3.78 -1.13 3.88; O12 1.15 -3.58 1.30; Ni(s) -1.28 -0.68 0.07; Ni(s) 1.23 -0.63 0.01; Ni(s) -0.04 1.49 0.10; Ni(s) 2.49 -2.81 0.10; Ni(s) 3.72 -0.67 0.11; Ni(s) -0.08 -2.84 0.08; Ni(s) 1.21 -5.02 0.09"}}, "run_times": ["a search for a fragment's poses with the learned potential PET-MAD (75 atoms): 432 s on 16 vCPUs (AMD EPYC).", "a search for a step's saddles with the learned potential PET-MAD (76 atoms): 1,667 s on 16 vCPUs (AMD EPYC).", "rev-vdW-DF2 search for a saddle and its ends in our DFT code, with the learned potential PET-MAD choosing the steps (76 atoms): 1,432 s on 16 vCPUs (AMD EPYC).", "rev-vdW-DF2 relaxation of a slab in our DFT code (64 atoms): 78 s on 16 vCPUs (AMD EPYC).", "rev-vdW-DF2 single point on a slab in our DFT code, with a search for lower electronic states, 3 runs (64 to 76 atoms): 145 to 191 s each on 16 vCPUs (AMD EPYC, Intel Xeon).", "r²SCAN+rVV10 single point on a slab in our DFT code, with a search for lower electronic states, 2 runs (64 to 76 atoms): 550 to 557 s each on 16 vCPUs (AMD EPYC, Intel Xeon).", "optB88-vdW single point on a slab in our DFT code, with a search for lower electronic states, 2 runs (64 to 76 atoms): 156 to 158 s each on 16 vCPUs (AMD EPYC).", "RPBE single point on a slab in our DFT code, with a search for lower electronic states, 2 runs (64 to 76 atoms): 172 to 316 s each on 16 vCPUs (AMD EPYC, Intel Xeon).", "searches for saddles and their ends with a learned potential, and not DFT (76 atoms): 19 s on one shared H100.", "rev-vdW-DF2 force constants of an adsorbate by finite differences in our DFT code, 2 runs (76 atoms): 1,417 to 1,426 s each on 16 vCPUs (Intel Xeon)."]}